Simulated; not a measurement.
{"formula": "Zr3WN6", "space_group": "Cmc2_1", "property": "electric field gradients and quadrupole couplings", "method": {"name": "r²SCAN", "program": "dft", "known_error": "In our tests on 74 crystals, 83 quadrupole couplings of various elements lay typically 10% from the measured ones, and within 25% four times in five, though small ones can be far off."}, "notes": ["The gradients are for atoms at rest. Vzz is the tensor's principal value of largest size. A coupling is the size of eQVzz/h, for the isotope's tabulated quadrupole moment Q (Stone, IAEA, INDC(NDS)-0833, 2021). A site's number counts its element's sites in the structure's order.", "Spin–orbit coupling is left out, which can move the gradients at and beside W. In our tests it moved some heavy elements' by next to nothing, and Bi's in Bi₂Se₃ by over half.", "We haven't compared a gradient at W with measurement, so the known error doesn't cover it.", "The remaining notes are on the crystal's structure and ground state.", "The gap in r²SCAN is typically 20 to 30% too narrow, by our tests."], "caution": "Some of these results are doubtful; see the notes after them.", "values": {"sites": {"Zr1": {"Vzz_1e21_V_per_m2": 4.37, "asymmetry": 0.08, "isotope": "91Zr", "quadrupole_coupling_size_MHz": 18.6, "highest_NQR_line_MHz": 5.58}, "Zr2": {"Vzz_1e21_V_per_m2": -11.3, "asymmetry": 0.52, "isotope": "91Zr", "quadrupole_coupling_size_MHz": 47.9, "highest_NQR_line_MHz": 13.7}, "W": {"Vzz_1e21_V_per_m2": -35.6, "asymmetry": 0.04}, "N1": {"Vzz_1e21_V_per_m2": 0.88, "asymmetry": 0.37, "Vzz_axis": "at 86° to its shortest bond (to W)", "isotope": "14N", "quadrupole_coupling_size_MHz": 0.435, "highest_NQR_line_MHz": 0.367}, "N2": {"Vzz_1e21_V_per_m2": -1.7, "asymmetry": 0.07, "Vzz_axis": "towards a neighbouring W", "isotope": "14N", "quadrupole_coupling_size_MHz": 0.842, "highest_NQR_line_MHz": 0.646}, "N3": {"Vzz_1e21_V_per_m2": -1.15, "asymmetry": 0.53, "Vzz_axis": "at 36° to its shortest bond (to Zr)", "isotope": "14N", "quadrupole_coupling_size_MHz": 0.571, "highest_NQR_line_MHz": 0.503}, "N4": {"Vzz_1e21_V_per_m2": 1.76, "asymmetry": 0.99, "isotope": "14N", "quadrupole_coupling_size_MHz": 0.87, "highest_NQR_line_MHz": 0.869}}}, "structure": {"cell": {"a": 8.592, "b": 10.934, "c": 5.321}, "sites": [["Zr", "4a", 0, 0.0951, 0], ["Zr", "8b", 0.1953, 0.4041, 0.0538], ["W", "4a", 0, 0.299, 0.5816], ["N", "4a", 0, 0.2875, 0.2274], ["N", "4a", 0, 0.4568, 0.7186], ["N", "8b", 0.1616, 0.019, 0.2777], ["N", "8b", 0.1631, 0.2299, 0.7531]], "relaxed_in": "r²SCAN", "starting_structure": "a calculated one from the Alexandria database"}, "ground_state": {"method": "r²SCAN", "program": "dft", "energy_above_hull_meV_per_atom": 0, "magnetic_order": "none"}, "notes_on_the_results": {"notes": ["By Löwdin's projections, N2's p orbital along the axis of Vzz holds 1.40 electrons, and the two across it 1.41 each on average; N3's p orbital along the axis of Vzz holds 1.43 electrons, and the two across it 1.41 each on average; N4's p orbital along the axis of Vzz holds 1.37 electrons, and the two across it 1.40 each on average. These counts move charge from anions to cations, so they compare only between sites with like neighbours, and to about 0.03 electron. In our tests an imbalance of under 0.2 electron followed the gradient poorly.", "Where the asymmetry is near 1, Vzz's sign and axis say little."]}, "run_times": {"this_property": ["r²SCAN single point with electric field gradients (20 atoms, 180 k-points): 28 s on 4 vCPUs (AMD EPYC).", "r²SCAN single point (20 atoms, 180 k-points): 59 s on 4 vCPUs (AMD EPYC).", "Together these used 5.8 vCPU-minutes."]}}